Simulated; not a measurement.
{"formula": "RuIn3", "space_group": "P4_2/mnm", "property": "sound speeds, the Debye temperature, and rough estimates of the thermal conductivity", "method": {"name": "Christoffel's equation for sound, starting from the crystal as relaxed in vdW-DF3-opt2", "program": "VASP 6.6.1", "run_in": "vdW-DF3-opt2", "by_quantity": ["Debye temperature, longitudinal speed of sound, transverse speed of sound: vdW-DF3-opt2, from the elastic constants"], "in_general": "The elastic constants, from strained cells in the ground state's own method, give the speeds and the Debye temperature. Cahill's model gives the conductivity of a glass, and Slack's formula a rough one for the crystal, with no scattering calculated and the anharmonicity guessed from Poisson's ratio. In our test on 51 measured crystals, with r²SCAN's elastic constants, Slack's was typically off by a factor of 2.6, either way. The ground state's own program gives the stresses. Our own scripts fit the elastic constants to them, and apply the published formulas."}, "structure": {"cell": {"a": 7.032, "c": 7.291}, "sites": [["Ru", "4f", 0.1544, 0.1544, 0], ["In", "4c", 0, 0.5, 0], ["In", "8j", 0.3442, 0.3442, 0.2623]], "relaxed_in": "vdW-DF3-opt2", "starting_structure": "a calculated one from the Materials Project"}, "values": {"longitudinal_sound_speed_of_a_polycrystal_in_km/s": 4.36, "shear_sound_speed_of_a_polycrystal_in_km/s": 2.47, "Debye_mean_of_the_sound_speeds_in_km/s": 2.73, "highest_sound_speed_in_any_direction_in_km/s": 4.59, "lowest_sound_speed_in_any_direction_in_km/s": 2.0, "acoustic_impedance_of_a_polycrystal_in_MRayl": 35.8, "Debye_temperature_from_the_elastic_constants_in_K": 288, "least_lattice_thermal_conductivity_at_300_K_by_Cahill's_model_in_W/(m_K)": 0.61, "lattice_thermal_conductivity_at_300_K_by_Slack's_formula_in_W/(m_K)": 5.1}, "notes_on_the_results": {"notes": ["Sound, from the elastic constants by VASP's vdW-DF3-opt2: in a polycrystal 4.36 km/s lengthwise and 2.47 in shear, from a bulk modulus of 89.2 GPa, a shear modulus of 50.1 GPa and a density of 8.21 g/cm³. Its acoustic impedance is 35.8 MRayl.", "The three waves' speeds in km/s are 4.34, 2.77 and 2.68 along a; 3.72, 2.77 and 2.77 along c. Over all directions they range from 2.00 to 4.59.", "Debye temperature: 288 K, from a mean speed of 2.73 km/s, which is over the single crystal's directions and weights the slowest waves most.", "Cahill's model gives 0.61 W/(m K) at 300 K for the conductivity that its lattice would have as a glass, which is roughly the least that it could have.", "Slack's formula gives 5.1 W/(m K) at 300 K, for 16 atoms in the primitive cell and a Grüneisen parameter of 1.57, which is only guessed from Poisson's ratio, 0.26. No scattering of phonons was calculated."]}, "run_times": {"this_calculation": ["The learned potential PET-OMat, finite-difference Hessian to precondition DFT's relaxation, 4 runs (16 atoms): 5 to 6 s each on 4 vCPUs (AMD EPYC), summing to 22 s.", "VASP, vdW-DF3-opt2 relaxation in a fixed cell for the elastic constants, 4 runs (16 atoms, 8×8×8 k-mesh): from 22 min (3 steps) to 86 min (5 steps) on 32 vCPUs, summing to 3.3 h.", "Together these used 104 vCPU-hours."]}}